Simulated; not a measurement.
{"film": "amorphous InGaZnO₄ of low density (5.53 g/cm³)", "defect": "one added H", "method": "Plane-wave PAW DFT in VASP 6.6.1, with the potentials In_d, Ga_d_GW, Zn, O and H, at 450 eV, in a periodic amorphous cell of about 72 metal atoms, made self-consistent at the one k-point (¼, ¼, ¼). Each run begins with a rough one in PBEsol, which in a charged cell gives a BRMIX warning, as it starts from neutral atoms. Every run is a single point at a structure that r²SCAN relaxed in our DFT code, in a cell that a learned potential had quenched. A defect's structure is a minimum from a search about one site. It needn't be the lowest there, nor its charge the stable one. The cell has one defect for about 100 O, and a uniform background cancels any charge. Its O are matched to the perfect film's by the least movement, which also names any vacant site, and a distance from the defect is from the nearest of that site and its H. r²SCAN and LAK are meta-GGAs, and HSE06 is a screened hybrid. A quadrupole coupling, as NMR sees it, is C_Q = eQV_zz/h, where V_zz is the largest principal value in size of the electric field gradient at the nucleus, with the atoms at rest and no spin. η is that tensor's asymmetry, from 0 to 1, and near 1 the sign of C_Q means little. Q is 2.85783 for ²H, −25.58 for ¹⁷O, 772 for ¹¹⁵In, 107 for ⁷¹Ga and 122 for ⁶⁷Zn, in mb (Pyykkö, Mol. Phys. 116, 1328, 2018), the last good to 8%. The cores are frozen, so their polarisation is left out. The atoms described are any H, any hydroxyl's O, the nearest metal to any H on metal and, where electrons are trapped, the nearby metal or pair of metals whose spheres gain most s electrons in r²SCAN. Beside an H, those must also match the metals that hold the electrons in our DFT code. If that leaves no O or no metal, the most changed one is added, which is that within 4 Å whose 1s level the defect moves most, up or down. In, Ga and Zn count as bonded to O within 2.65, 2.35 and 2.5 Å, and to H within 2.45, 2.2 and 2.25, and H to O within 1.3.", "film's_making": "The film is modelled by 8 cubic, periodic and stoichiometric cells of 168 atoms, with no surface and no hydrogen of their own. A learned potential cooled each from a melt, at 10 K/ps from 1,900 to 700 K, in a swollen box that it then released, which left it less dense, with wider voids. r²SCAN relaxed the cells to zero pressure, though a cube keeps a shear stress of about 1 GPa, and aged them: it put a vacancy (neutral, and +2) or a proton at each O, or a hydride beside each metal atom, relaxed, undid that and relaxed again, and kept any form that was over 0.04 eV lower with no O–O or metal–metal bond. A wider search can still find lower ones. A sputtered or ALD film isn't made so, and its structure may differ.", "known_errors": "Against PySCF's r²SCAN with all electrons in 11 small molecules, the gradients at In, Ga and Zn were on average 10 to 12% too small with the usual potentials, and 2 to 4% with semicore ones, which free the next s and p shells. With either they were about 4% too small at O, and 3% too large at H. In four cells of amorphous InGaZnO₄, semicore potentials raised In's by 10%, Ga's by 9% and Zn's by 4%. No value here is corrected for that. In five defects' cells with the usual potentials, a cutoff of 600 eV or four k-points moved an element's in r²SCAN by under 1% on average. No larger cell was tried, and no second code has repeated a film.", "lab_check": "Against seven measured couplings of Zn, Ga and O in crystalline oxides and hydroxides, r²SCAN's median miss was 20%, which misses our bar of 15%, LAK's 20% and HSE06's 18%. r²SCAN's were 20 to 26% too small at three Ga, 43% at the one Zn, and up to 17% too large at three O. With semicore potentials, which we tried afterwards, its median miss was 18%. We found none at In or H, or in a film.", "series": "Quadrupole couplings: added H atoms in amorphous InGaZnO₄ of low density (5.53 g/cm³)", "cell": {"name": "cell 5, site 166", "atoms_with_no_defect": "In24 Ga24 Zn24 O96", "side_Å": 13.09, "film's_density_g/cm³": 5.53}, "charge": "+1", "hydrogen_is": "a hydroxyl", "atoms_within_4_Å_of_the_defect_or_described_below,_by_their_numbers_in_this_cell,_xyz_in_Å": "H 168: 0.00 0.00 0.00; O 141: 0.08 -0.31 -0.91; O 157: 1.56 1.54 1.21; In 16: 0.07 -2.42 -0.77; Zn 62: 1.96 -0.07 -1.69; O 125: -0.22 -2.31 1.30; Zn 48: 0.59 0.69 2.68; O 145: -1.12 2.22 1.44; Ga 43: 0.50 2.87 0.44; O 166: -0.61 2.79 -1.12; Zn 52: -0.37 1.65 -2.66; Zn 69: -2.43 2.24 -0.16; O 135: -1.20 0.08 3.26; O 111: 1.97 -2.11 -1.97; O 112: 1.25 0.74 -3.24; O 73: 3.50 0.57 -0.79; Zn 55: -2.57 1.08 2.39; O 164: 1.67 -0.98 3.22; Ga 39: 3.20 1.97 0.35; Ga 28: 1.04 -2.60 2.60; O 109: -3.66 1.12 0.81", "about_this_form": ["A wider search in r²SCAN has since found a lower form at this site and charge."], "nuclei": [{"nucleus": "²H of atom 168", "is": "a hydroxyl's H", "neighbours_(and_how_many_O_each_metal_has)": "nearest O at 0.967 and 2.50 Å; its O has Zn at 2.05 Å (4 O), In at 2.12 Å (5 O)", "C_Q_MHz": {"r²SCAN": 0.303, "LAK": 0.304, "HSE06": 0.305}, "η": {"r²SCAN": 0.04, "LAK": 0.04, "HSE06": 0.04}}, {"nucleus": "¹⁷O of atom 141", "is": "a hydroxyl's O", "neighbours_(and_how_many_O_each_metal_has)": "Zn at 2.05 Å (4 O), In at 2.12 Å (5 O); H at 0.967 Å", "from_the_defect_Å": 0.97, "in_the_perfect_film": "Zn at 1.96 Å (4 O), Zn at 1.98 Å (4 O), In at 2.06 Å (5 O)", "moved_from_there_Å": 0.13, "in_the_perfect_film_in_r²SCAN": {"C_Q_MHz": -5.19, "η": 0.99}, "C_Q_MHz": {"r²SCAN": -6.29, "LAK": -6.5, "HSE06": -6.33}, "η": {"r²SCAN": 0.54, "LAK": 0.45, "HSE06": 0.56}}, {"nucleus": "⁶⁷Zn of atom 69", "is": "the most changed metal within 4 Å", "neighbours": "O at 1.93, 1.98, 2.06 and 2.13 Å; nearest metal Zn at 2.80 Å", "from_the_defect_Å": 3.3, "in_the_perfect_film": "O at 1.88, 1.88 and 2.00 Å; nearest metal Zn at 2.71 Å", "moved_from_there_Å": 0.61, "in_the_perfect_film_in_r²SCAN": {"C_Q_MHz": 48.2, "η": 0.67}, "C_Q_MHz": {"r²SCAN": 33.5, "LAK": 34.0, "HSE06": 33.9}, "η": {"r²SCAN": 0.53, "LAK": 0.51, "HSE06": 0.57}}], "other_atoms_within_4_Å": {"columns": "the atom (and its neighbours), its distance from the defect in Å, C_Q in MHz in the perfect film in r²SCAN, the same here in r²SCAN, LAK and HSE06, and η here in r²SCAN", "rows": ["O 157 (Ga2Zn) 2.50 5.74 4.75 4.40 4.96 0.29", "In 16 (5 O) 2.54 235 -182 -177 -190 0.77", "Zn 62 (4 O) 2.59 -21.4 25.6 25.9 26.1 0.80", "O 125 (In2Ga) 2.66 5.26 4.75 4.41 4.99 0.60", "Zn 48 (4 O) 2.83 -19.3 -19.7 -20.1 -20.5 0.25", "O 145 (InGaZn2) 2.87 2.57 1.87 1.83 1.91 0.66", "Ga 43 (5 O) 2.94 -19.1 -17.4 -17.4 -18.3 0.21", "O 166 (GaZn3) 3.06 4.24 -2.85 -2.72 -2.93 0.67", "Zn 52 (4 O) 3.15 14.4 19.9 20.3 20.5 0.76", "O 135 (GaZn2) 3.47 4.91 4.61 4.26 4.83 0.48", "O 111 (In2GaZn) 3.49 2.33 -2.24 -2.10 -2.32 0.69", "O 112 (GaZn2, was GaZn3) 3.55 -2.38 3.10 2.85 3.30 0.94", "O 73 (GaZn2) 3.63 5.37 5.46 4.94 5.67 0.51", "Zn 55 (4 O) 3.68 -28.4 -26.3 -26.4 -27.7 0.88", "O 164 (Ga2Zn2, was Ga2Zn) 3.76 4.54 3.97 3.61 4.16 0.34", "Ga 39 (4 O) 3.77 21.7 22.4 22.4 23.5 0.26", "Ga 28 (4 O) 3.83 -5.4 -4.9 -4.9 -4.9 0.30", "O 109 (GaZn2) 3.91 3.48 4.68 4.33 4.84 0.46"]}, "run_times": ["r²SCAN ground state, with core levels and field gradients, in VASP, 2 runs (168 to 169 atoms): 653 to 857 s each on 16 vCPUs (AMD EPYC, Intel Xeon).", "LAK ground state, with core levels and field gradients, in VASP (169 atoms): 851 s on 16 vCPUs (AMD EPYC).", "HSE06 ground state, with core levels and field gradients, in VASP (169 atoms): 3,384 s on 16 vCPUs (AMD EPYC)."]}